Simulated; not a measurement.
{"series": "XPS lines: the dangling bond left at site 154 in a stack of Si₃N₄ on the polar faces of Al₀.₂₅Ga₀.₇₅N, and in stacks of the same bonding, by the channel's share of Al", "what_changes": "the channel's share of Al. The atom with the hole differs too, as each member says", "about": "These values are gathered from the members' own records, and the series may have further members that aren't given here. A pair of members is compared in the methods that have both. The methods disagree on it if two put it in opposite orders, each by more than any stated margin, and it's otherwise too close to tell if one is within that margin. Signs are counted likewise. A percentage is null where the mean size is within the margin. Agreement between methods doesn't show that they're right.", "quantities": [{"quantity": "the change that the defect makes in an atom's N 1s binding energy, in eV, with the defect in charge −1", "methods_and_checks": [{"for": ["0%: a dangling bond on N, backed by two Si and one Ga (built at H154), 1.2 Å into the amorphous Si₃N₄ from interface 1: N153, 0.0 Å from the defect's centre, with bonds to two Si and one Ga", "0%: a dangling bond on N, backed by two Si and one Ga (built at H154), 1.2 Å into the amorphous Si₃N₄ from interface 1: N290, 2.7 Å from the defect's centre, with bonds to two Si and one Ga"], "about": "XPS binding energies by ΔSCF in VASP 6.6.1, with plane waves to 420 eV and PAW potentials, in the screened hybrid HSE06, the meta-GGA r²SCAN and the GGA PBEsol, each self-consistent. A binding energy is the total energy with one core electron taken from one atom, less the ground state's, with the atoms held. The valence electrons relax about the hole. The hole is spherical and has no spin, and the other core electrons are frozen, so there are no multiplets, spin–orbit splittings, satellites or widths. The structures were relaxed beforehand in our DFT code's HSE06. The runs have the one k-point (¼, ¼, ¼). The electron leaves the cell, and the hole's periodic images are removed by this study's own solution of Komsa and Pasquarello's model, with the layers' calculated optical permittivities. That leaves a lone hole at its nearest interface, with the thick layer on each side going on for ever, and with any layer of under 8.5 Å between them as it is. No layer has free carriers. The defect has the lowest form that a search found near its site, from starts that were built by rule or proposed by learned potentials. It's named as it was built, and its bonds show what it became. Only a few of the added and near atoms have a hole. Most near ones were picked for a bond to an added atom or for the largest change of their potential in our DFT code, so they aren't typical. Each charge has the spin that a search for lower electronic states found in our DFT code, and keeps it with the hole. Of the charges that stayed at the defect, those given are up to three that HSE06 has lowest as the Fermi level crosses the gap of GaN, with the one at its top, and the neutral one of a bare O vacancy. None under −4 was tried, and those over +4 only for some impurities and added protons. The defect's own images are removed by that model too, with static permittivities, and its cell is lined up with the clean stack at the far atoms. Each binding energy is calculated as a difference from the same line in a gas, and put on an absolute scale by the measured N 1s at 405.56 eV in NH₃ (as given in Huang, J. Chem. Theory Comput., 20, 7990, 2024). A shift uses no measured value. The valence edge of GaN is its bulk's, at the layer's middle in the clean stack, in each functional's own bands, and a crystal's includes spin–orbit coupling. Its distance from this cell's last filled level is our DFT code's, with r²SCAN's for PBEsol. A measurement from the Fermi level is higher by that level's height over the edge. Against measurements, this study's HSE06 values (r²SCAN's at metals) were off on average by 0.32 eV (28.4%) in 55 shifts of atoms at interfaces or defects (with the right sign in 50 of the 51 of 0.3 eV or more), 0.33 eV (12.1%) in 16 shifts between layers (with the right sign in 16 of the 16 of 0.3 eV or more) and 0.42 eV (42% of a typical shift of 1 eV) in 38 lines counted from another element's or from a metal's Fermi level. Our marks are 25% with nine right signs in ten for each of the first two groups, and 0.5 eV for the third. By those, the first misses. Without GeO₂'s values, whose miss led us to change Ge's PAW file, the first group was 0.29 eV (26.6%) off, and the first misses. 49 more measured values have no calculated one. A measured peak's assignment to a bonding is itself often inferred, and some were measured on another shell, as Ga's and Ge's 3d. As a test of the frozen core, HSE06's shifts between gas molecules were set against all-electron ΔSCF in PySCF: N 1s was, on average over 5 shifts, 0.07 eV (2%) off. Each value is one atom's, in one small model, and atoms of one bonding differ by a few tenths of an eV in a glass. The core is frozen but for the hole."}, {"for": ["25%: a dangling bond on N, backed by two Si and one Al (built at H154), 1.1 Å into the amorphous Si₃N₄ from interface 1: N153, 0.0 Å from the defect's centre, with bonds to two Si and one Al", "25%: a dangling bond on N, backed by two Si and one Al (built at H154), 1.1 Å into the amorphous Si₃N₄ from interface 1: N290, 2.7 Å from the defect's centre, with bonds to two Si and one Ga"], "about": "XPS binding energies by ΔSCF in VASP 6.6.1, with plane waves to 420 eV and PAW potentials, in the screened hybrid HSE06, the meta-GGA r²SCAN and the GGA PBEsol, each self-consistent. A binding energy is the total energy with one core electron taken from one atom, less the ground state's, with the atoms held. The valence electrons relax about the hole. The hole is spherical and has no spin, and the other core electrons are frozen, so there are no multiplets, spin–orbit splittings, satellites or widths. The structures were relaxed beforehand in our DFT code's HSE06. The runs have the one k-point (¼, ¼, ¼). The electron leaves the cell, and the hole's periodic images are removed by this study's own solution of Komsa and Pasquarello's model, with the layers' calculated optical permittivities. That leaves a lone hole at its nearest interface, with the thick layer on each side going on for ever, and with any layer of under 8.5 Å between them as it is. No layer has free carriers. The defect has the lowest form that a search found near its site, from starts that were built by rule or proposed by learned potentials. It's named as it was built, and its bonds show what it became. Only a few of the added and near atoms have a hole. Most near ones were picked for a bond to an added atom or for the largest change of their potential in our DFT code, so they aren't typical. Each charge has the spin that a search for lower electronic states found in our DFT code, and keeps it with the hole. Of the charges that stayed at the defect, those given are up to three that HSE06 has lowest as the Fermi level crosses the gap of Al₀.₂₅Ga₀.₇₅N, with the one at its top, and the neutral one of a bare O vacancy. None under −4 was tried, and those over +4 only for some impurities and added protons. The defect's own images are removed by that model too, with static permittivities, and its cell is lined up with the clean stack at the far atoms. Each binding energy is calculated as a difference from the same line in a gas, and put on an absolute scale by the measured N 1s at 405.56 eV in NH₃ (as given in Huang, J. Chem. Theory Comput., 20, 7990, 2024). A shift uses no measured value. The valence edge of Al₀.₂₅Ga₀.₇₅N is its bulk's, at the layer's middle in the clean stack, in each functional's own bands, and a crystal's includes spin–orbit coupling. Its distance from this cell's last filled level is our DFT code's, with r²SCAN's for PBEsol. A measurement from the Fermi level is higher by that level's height over the edge. Against measurements, this study's HSE06 values (r²SCAN's at metals) were off on average by 0.32 eV (28.4%) in 55 shifts of atoms at interfaces or defects (with the right sign in 50 of the 51 of 0.3 eV or more), 0.33 eV (12.1%) in 16 shifts between layers (with the right sign in 16 of the 16 of 0.3 eV or more) and 0.42 eV (42% of a typical shift of 1 eV) in 38 lines counted from another element's or from a metal's Fermi level. Our marks are 25% with nine right signs in ten for each of the first two groups, and 0.5 eV for the third. By those, the first misses. Without GeO₂'s values, whose miss led us to change Ge's PAW file, the first group was 0.29 eV (26.6%) off, and the first misses. 49 more measured values have no calculated one. A measured peak's assignment to a bonding is itself often inferred, and some were measured on another shell, as Ga's and Ge's 3d. As a test of the frozen core, HSE06's shifts between gas molecules were set against all-electron ΔSCF in PySCF: N 1s was, on average over 5 shifts, 0.07 eV (2%) off. Each value is one atom's, in one small model, and atoms of one bonding differ by a few tenths of an eV in a glass. The core is frozen but for the hole."}], "members": [{"member": "0%: a dangling bond on N, backed by two Si and one Ga (built at H154), 1.2 Å into the amorphous Si₃N₄ from interface 1: N153, 0.0 Å from the defect's centre, with bonds to two Si and one Ga", "HSE06": -2.54, "r²SCAN": -2.51, "PBEsol": -2.32}, {"member": "0%: a dangling bond on N, backed by two Si and one Ga (built at H154), 1.2 Å into the amorphous Si₃N₄ from interface 1: N290, 2.7 Å from the defect's centre, with bonds to two Si and one Ga", "HSE06": -0.76, "r²SCAN": -0.75, "PBEsol": -0.7}, {"member": "25%: a dangling bond on N, backed by two Si and one Al (built at H154), 1.1 Å into the amorphous Si₃N₄ from interface 1: N153, 0.0 Å from the defect's centre, with bonds to two Si and one Al", "HSE06": -2.66, "r²SCAN": -2.63, "PBEsol": -2.44}, {"member": "25%: a dangling bond on N, backed by two Si and one Al (built at H154), 1.1 Å into the amorphous Si₃N₄ from interface 1: N290, 2.7 Å from the defect's centre, with bonds to two Si and one Ga", "HSE06": -0.78, "r²SCAN": -0.77, "PBEsol": -0.71}], "agreement": {"margin": 0.1, "all methods": {"on_each_member's_sign": {"agree": 4, "disagree": 0}, "on_each_pair's_order": {"agree": 5, "disagree": 0, "too_close_to_tell": 1}}, "r²SCAN against HSE06": {"on_each_member's_sign": {"agree": 4, "disagree": 0}, "on_each_pair's_order": {"agree": 5, "disagree": 0, "too_close_to_tell": 1}, "mean_difference": 0.02, "mean_absolute_difference_as_percent_of_the_mean_size": 1.2, "mean_absolute_difference_in_changes_between_members_as_percent_of_their_mean_size": 1.1}, "PBEsol against HSE06": {"on_each_member's_sign": {"agree": 4, "disagree": 0}, "on_each_pair's_order": {"agree": 5, "disagree": 0, "too_close_to_tell": 1}, "mean_difference": 0.143, "mean_absolute_difference_as_percent_of_the_mean_size": 8.5, "mean_absolute_difference_in_changes_between_members_as_percent_of_their_mean_size": 8.4}}}]}